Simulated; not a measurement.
{"formula": "Sr2CaMoO6", "space_group": "P2_1/c", "property": "point defect", "of": {"defect": "Ca on Sr's site"}, "method": {"name": "r²SCAN supercell at one k-point, searched from several starting structures in PBEsol, corrected for its size, and set against HSE06's band edges", "program": "VASP 6.6.1, with our DFT code for the band edges and the permittivity, and pydefect 0.10.1 for the correction", "known_error": "This sort of defect wasn't checked systematically, but donors' levels deeper than 0.1 eV were 0.4 eV from measured ones on average, and anion vacancies' 0.6 eV; formation energies were 0.5 eV off for Schottky and Frenkel pairs, nearly all in halides, and a like calculation of neutral oxygen vacancies was 0.8 eV off."}, "notes": ["Charges from +2 to −2 were calculated, in a supercell of 80 atoms whose images lie 11.5 Å apart. There, at one mean-value k-point, away from Γ, VASP relaxed 16 defect structures with PBEsol, and then, with r²SCAN, the best at each charge that the defect held. A relaxation stops, often at its first step in the second functional, once it is predicted to gain under 4 meV more in the first or 8 meV in the second, and that gain is counted. One that runs out of steps may have up to 50 meV left. The size correction (after Kumagai and Oba) uses a static permittivity of 21 to 25 by axis.", "O₂ is taken as no richer than at 1000 K and 1 bar, and all else is at 0 K.", "An electron that might trap itself beside it wasn't sought. This Ca has no valence electron left to give once the defect's charge is 0, so at +2 the further holes are on the host's atoms. Only the nearest neighbours are listed, so longer bonds may be left out. In such a compound of Mo, HSE06's gap may be too wide as well as too narrow, and the levels' depths err with it. The edges' error also passes into the formation energies of charged states, and of those with a shallow or localised carrier.", "The remaining notes are on the crystal's structure and ground state.", "The gap in r²SCAN is typically 20 to 30% too narrow, by our tests."], "caution": "Some of these results are doubtful; see the notes after them.", "values": {"host_band_gap_eV": 3.78, "stable_charges": [0], "further_charges_may_be_stable": true, "transition_levels": [], "formation_energy_with_fermi_level_at_valence_band_top_eV": {"0": 0.33}, "formation_energy_with_fermi_level_in_mid_gap_eV": 0.33, "growth_for_these_energies": {"favours_the_defect": "most", "chemical_potentials_from_elements_at_0_K_eV": {"Ca": -2.98, "Sr": -2.81}, "in_equilibrium_with": ["solid CaO from the Materials Project", "solid SrMoO₄ from the Materials Project"]}, "opposite_growth": {"chemical_potentials_from_elements_at_0_K_eV": {"Ca": -2.93, "Sr": -2.33}, "in_equilibrium_with": ["solid Sr₃MoO₆ (structure by analogy)"], "adds_to_formation_energy_eV": 0.43}}, "structure": {"cell": {"a": 5.749, "b": 5.871, "c": 9.979, "beta": 124.98}, "sites": [["Sr", "4e", 0.2583, 0.044, 0.7486], ["Ca", "2a", 0, 0, 0], ["Mo", "2d", 0.5, 0, 0.5], ["O", "4e", 0.191, 0.0268, 0.2733], ["O", "4e", 0.2714, 0.687, 0.04], ["O", "4e", 0.3644, 0.2322, 0.0475]], "relaxed_in": "r²SCAN", "starting_structure": "a measured one from the Crystallography Open Database"}, "ground_state": {"method": "r²SCAN", "program": "our DFT code", "energy_above_hull_meV_per_atom": 0, "magnetic_order": "none"}, "notes_on_the_results": {"notes": ["Aligned by the mean electrostatic potential, HSE06's valence-band top lies 0.74 eV below r²SCAN's, and its conduction-band bottom 0.27 eV above r²SCAN's, whose gap is 2.78 eV with the supercell's settings. Unless it is said below, a deep level stays put while those edges move, so its depth changes by that edge's shift.", "The charges' crossing (+2/0) lies 0.81 eV above the valence-band top.", "At a charge of 0, it has 8 O at 2.39 to 2.96 Å, where Sr had 8 O at 2.50 to 2.90 Å. At a charge of +2, it has 9 O at 2.38 to 3.07 Å, where Sr had 8 O at 2.50 to 2.90 Å, and lies 0.4 Å off the site, and 2 O atoms have moved 0.7 Å towards the defect's site, and two O have formed a bond of 1.51 Å. At a charge of +1 the defect has the localised hole. 71% of its orbital is on one O, with 17% on another O nearby. The first O's bond to Mo, of 1.93 Å, lengthens by 0.22 Å, its 2 bonds to Ca, of 2.31 to 2.39 Å, lengthen by between 0.04 and 0.07 Å, and its bond to Sr, of 2.63 Å, hardly changes.", "The following capture's numbers are only for information, and aren't settled, since the energy of one of its two charges isn't. At a charge of +1 the defect can capture an electron from the conduction-band bottom, which frees 2.80 eV. The atoms then move, by 4.1 amu^½ Å in mass-weighted distance, and give 1.33 eV to phonons, so the emission peaks at 1.47 eV. Of that relaxation, 0.35 eV is the correction for the cell's size, mostly for the ions' polarisation beyond it. The motion and its forces are only those within the cell. By the forces that set off that motion, the phonons' mean energy is 48 meV, and so the Huang–Rhys factor is 28. That makes the band 0.60 eV wide at half its height in the cold, and 0.70 eV at 300 K. The two states' parabolas cross 0.41 eV up, which is the classical barrier to capture without light. Any error in HSE06's gap passes into these energies.", "A hole traps itself beside it by 0.99 eV, and in the perfect crystal by 0.89 eV, so the defect hardly binds it, and the energy and levels at a charge of +1 aren't counted. Whether a charge more positive than 0 is stable isn't known, since that turns on an energy that this method can't give.", "These numbers aren't settled, and are only for information. With the Fermi level at the valence-band top, the formation energy came out at −1.28 eV at a charge of +2 and −0.65 eV at +1. A localised carrier's energy is from an orbital of the distorted cell without it, and moves with its band edge from r²SCAN to HSE06. Counted from the valence-band top, the runs put the level (+2/+1) at 0.63 eV and the level (+1/0) at 0.99 eV."]}, "run_times": {"this_property": ["Our DFT code, r²SCAN single point (20 atoms, 36 k-points): 19 s on 4 vCPUs (AMD EPYC).", "Our DFT code, HSE06 single point with band energies (20 atoms, 36 k-points, bands at 6 k-points): 3.0 min on 16 vCPUs (AMD EPYC).", "Our DFT code, r²SCAN single point with band energies (20 atoms, 64 k-points, bands at 4 k-points): 29 s on 4 vCPUs (AMD EPYC).", "Our DFT code, r²SCAN DFPT Γ-point phonons, permittivity and Born charges with their ground state (20 atoms, 60 k-points, further k-points of its own for the field's response): 63 s on 16 vCPUs (AMD EPYC).", "pydefect, finite-size charge corrections, 23 runs: 2 to 5 s each on 4 vCPUs (Intel Xeon), summing to 53 s.", "Its runs, timed or not, include those on the perfect crystal, and any on an element, but not those behind its hull of competing phases."]}}